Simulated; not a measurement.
{"formula": "NbVMn2", "space_group": "Fm-3m", "property": "Bader charges", "method": {"name": "r²SCAN, with Bader's analysis of the density", "program": "our DFT code", "known_error": "In our tests on over 100 crystals, our DFT code's and VASP's mean charges of an element differed by 0.01 e in the median, and by about 0.3 e at most, in perchlorates, where our DFT code's match a calculation with all the electrons."}, "notes": ["A Bader charge is not an oxidation state: in a salt it's usually smaller, and in an alloy it also counts how the atoms share the space.", "Our own script averages the atoms' charges, and gives any maximum of the density on a bond between two like atoms of a non-metal or metalloid to those atoms.", "Electrons between the atoms, as in an electride, count as an atom's unless the density has a maximum there.", "The remaining notes are on the crystal's structure and ground state.", "r²SCAN can give a metal moments that are too large, or that the real one lacks, and can choose the wrong order."], "values": {"mean_charges_e": {"Nb": 0.48, "V": 0.63, "Mn": -0.56}, "mean_basin_volumes_Å3": {"Nb": 15.6, "V": 11.9, "Mn": 14.8}}, "structure": {"cell": {"a": 6.116}, "sites": [["Nb", "4a", 0, 0, 0], ["V", "4b", 0.5, 0.5, 0.5], ["Mn", "8c", 0.25, 0.25, 0.25]], "relaxed_in": "r²SCAN", "starting_structure": "a calculated one from the Alexandria database"}, "ground_state": {"method": "r²SCAN", "program": "our DFT code", "energy_above_hull_meV_per_atom": 79, "magnetic_order": "ferrimagnetic"}, "run_times": {"this_property": ["Our DFT code, r²SCAN single point with Bader charges (4 atoms, 16×16×16 k-mesh, spin-polarised): 35 s on 4 vCPUs (AMD EPYC)."]}}